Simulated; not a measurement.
{"formula": "MgAg2In", "space_group": "Fm-3m", "property": "Bader charges", "method": {"name": "r²SCAN, with Bader's analysis of the density", "program": "our DFT code", "known_error": "In our tests on over 100 crystals, our DFT code's and VASP's mean charges of an element differed by 0.01 e in the median, and by about 0.3 e at most, in perchlorates, where our DFT code's match a calculation with all the electrons."}, "notes": ["A Bader charge is not an oxidation state: in a salt it's usually smaller, and in an alloy it also counts how the atoms share the space.", "Our own script averages the atoms' charges, and gives any maximum of the density on a bond between two like atoms of a non-metal or metalloid to those atoms.", "Electrons between the atoms, as in an electride, count as an atom's unless the density has a maximum there."], "values": {"mean_charges_e": {"Mg": 1.59, "Ag": -0.81, "In": 0.03}, "mean_basin_volumes_Å3": {"Mg": 6.3, "Ag": 23.6, "In": 21.4}}, "structure": {"cell": {"a": 6.69}, "sites": [["Mg", "4a", 0, 0, 0], ["Ag", "8c", 0.25, 0.25, 0.25], ["In", "4b", 0.5, 0.5, 0.5]], "relaxed_in": "r²SCAN", "starting_structure": "a calculated one from the Materials Project"}, "ground_state": {"method": "r²SCAN", "program": "our DFT code", "energy_above_hull_meV_per_atom": 0, "magnetic_order": "none"}, "run_times": {"this_property": ["Our DFT code, r²SCAN single point with Bader charges (4 atoms, 14×14×14 k-mesh): 5 s on 4 vCPUs (AMD EPYC)."]}}